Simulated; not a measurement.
{"formula": "Sr2GaRhO5", "space_group": "Cmc2_1", "property": "spin–orbit splittings at the band edges", "method": {"name": "r²SCAN with spin–orbit coupling", "program": "dft", "known_error": "In our tests on 11 semiconductors with no atom heavier than tellurium, r²SCAN's split-off energies were typically 5% under the measured ones (in Carrier and Wei, arXiv:cond-mat/0403409), while its gaps are usually too narrow, and its spin splittings have had only one test against measurement (Sakano et al., arXiv:1205.3005)."}, "notes": ["The bands, and so the gap, were made self-consistent with spin–orbit coupling, with no atom moved.", "Coordinates of k are in the reciprocal axes of the conventional cell.", "The remaining notes are on the crystal's structure and ground state.", "In our tests on compounds of Rh, Ir, Pd, Pt or Au with oxygen or a halogen, the gap in r²SCAN was typically 30 to 50% narrower than HSE06's, which may itself be too wide."], "caution": "Some of these results are doubtful; see the notes after them.", "values": {"r²SCAN_gap_without_the_coupling_eV": 1.61, "r²SCAN_gap_with_the_coupling_eV": 1.61, "valence_top_at": "near k = (0.49, 0.46, 0)", "conduction_bottom_at": "Γ", "valence_spin_splitting_meV": 3, "valence_spin_splitting_coefficient_α_eV_Å": 0.06, "conduction_spin_splitting_meV": 0, "conduction_spin_splitting_coefficient_α_eV_Å": "under 0.05"}, "structure": {"cell": {"a": 3.309, "b": 13.297, "c": 10.473}, "sites": [["Sr", "4a", 0, 0.1047, 0], ["Sr", "4a", 0, 0.1464, 0.3796], ["Ga", "4a", 0, 0.4719, 0.229], ["Rh", "4a", 0, 0.2128, 0.6626], ["O", "4a", 0, 0.0589, 0.6473], ["O", "4a", 0, 0.2814, 0.0399], ["O", "4a", 0, 0.3177, 0.2811], ["O", "4a", 0, 0.3775, 0.6805], ["O", "4a", 0, 0.4936, 0.8974]], "relaxed_in": "r²SCAN", "starting_structure": "a calculated one from the Alexandria database"}, "ground_state": {"method": "r²SCAN", "program": "dft", "energy_above_hull_meV_per_atom": 46, "magnetic_order": "none"}, "notes_on_the_results": {"notes": ["r²SCAN's gap with the coupling, 1.61 eV, is well under HSE06's with spin–orbit coupling, 3.04, which can make the spin splittings many times too large.", "Without the coupling, neither edge is a threefold level that lies clear of the other bands, so no split-off energy is given.", "Spins at the valence edge: the band's two branches lie 2.6 meV apart. The edge lies 0.033 Å⁻¹ from the zone-boundary point k = (0.5, 0.5, 0), where time reversal makes them meet, and under 1 meV higher than the band there. Near that point they part by 2αk, with a linear coefficient α of 0.06 eV Å roughly along [1 0 0] and next to nothing across it. The spins keep mostly to one axis, along [1 −3 0]. Their component along it makes up 92% of their squared length, with each direction of k weighted by its splitting squared. Rashba's pattern makes up 29% of the spins' squared length, with the same weights.", "Spins at the conduction edge: the band's two branches lie within 1 meV of each other. Near Γ they have no splitting that is linear in k, or one with a coefficient under 0.05 eV Å. The fit gives about 0.028, which is too small to be resolved here."]}, "run_times": {"this_property": ["r²SCAN+SOC single point with band energies (18 atoms, 81 k-points, with a search for the band edges over many further k-points): 65 s on 16 vCPUs (AMD EPYC)."]}}